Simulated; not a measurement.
{"formula": "ZnSc2S4", "space_group": "Fd-3m", "property": "large polarons", "method": {"name": "r²SCAN, by Fröhlich's model and Feynman's solution of it, from the band masses, the Born charges and the vibrations at Γ", "program": "dft", "known_error": "In our tests on six simple semiconductors and halides, the electrons' coupling lay within 20% of the value that follows from measurements in five (listed by Devreese, arXiv:cond-mat/0004497) and was half of it in CuCl (whose measured phonon we took from memory), and holes, edges of d or f bands and compounds of Pb, Bi or Po weren't tested."}, "notes": ["Masses are in electron masses, at the polar phonons' energy from each band edge, and α is the Fröhlich coupling. The model leaves out short-range forces, which can trap a carrier whatever its α."], "caution": "Some of these results are doubtful; see the notes after them.", "values": {"electron_frohlich_coupling": 0.808, "electron_polaron_binding_meV": 36, "electron_polaron_mass_m_e": 0.36, "hole_frohlich_coupling": 1.23, "hole_polaron_binding_meV": 55, "hole_polaron_mass_m_e": 1.0, "mean_longitudinal_polar_phonon_meV": 44}, "structure": {"origin_choice": 2, "cell": {"a": 10.491}, "sites": [["Zn", "8a", 0.125, 0.125, 0.125], ["Sc", "16d", 0.5, 0.5, 0.5], ["S", "32e", 0.2545, 0.2545, 0.2545]], "relaxed_in": "r²SCAN", "starting_structure": "a calculated one from the Materials Project"}, "ground_state": {"method": "r²SCAN", "program": "dft", "energy_above_hull_meV_per_atom": 3, "magnetic_order": "none"}, "notes_on_the_results": {"notes": ["ε∞ is 6.79 and ε₀ is 15.4, and 1/ε∞ − 1/ε₀, as a mean over directions, is 0.0823. The longitudinal polar modes that screen most lie between 38 and 50 meV.", "Electrons, at Γ: the conductivity mass is 0.31, and α uses ⟨√m⟩² = 0.31. Summed over the polar modes, α is 0.81, and with a mean phonon of 44 meV the length √(ħ/2mω) is 16.7 Å. The polaron is bound by 36.1 meV, and its mass is 0.36.", "Holes, at Γ: the conductivity mass is 0.80, and α uses ⟨√m⟩² = 0.72, over 3 bands. Summed over the polar modes, α is 1.23, and with a mean phonon of 44 meV the length √(ħ/2mω) is 11.0 Å. The polaron is bound by 55.3 meV, and its mass is 1.0. By direction and band, the masses run from about 0.21 to 1.8 or more, so one mass stands for them only roughly.", "With so narrow a calculated gap, ε∞ and a light band's mass can be far off, and the polarons' values with them.", "The remaining notes are on the crystal's structure and ground state.", "Learned potentials relaxed some other structures of this formula and put them higher, and DFT didn't calculate them, so one may still be lower.", "At its size, the gap in r²SCAN is typically 20 to 40% too narrow, by our tests, and can be under half the real one."]}, "run_times": {"this_property": ["r²SCAN DFPT Γ-point phonons, permittivity and Born charges with their ground state (14 atoms, 5×5×5 k-mesh, 5×5×5 k-mesh for the density and further k-points of its own for the field's response): 49 s on 16 vCPUs (AMD EPYC).", "r²SCAN single point with band energies (14 atoms, 5×5×5 k-mesh, bands at 49 k-points): 6 s on 16 vCPUs (AMD EPYC).", "Together these used 15 vCPU-minutes."]}}